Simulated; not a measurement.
{"formula": "Ba3GeSe5", "space_group": "Pnma", "property": "spin–orbit splittings at the band edges", "method": {"name": "r²SCAN with spin–orbit coupling", "program": "dft", "known_error": "In our tests on 11 semiconductors with no atom heavier than tellurium, r²SCAN's split-off energies were typically 5% under the measured ones (in Carrier and Wei, arXiv:cond-mat/0403409), while its gaps are usually too narrow, and its spin splittings have had only one test against measurement (Sakano et al., arXiv:1205.3005)."}, "notes": ["The bands, and so the gap, were made self-consistent with spin–orbit coupling, with no atom moved.", "The crystal has an inversion, which with time reversal keeps every level twofold, so no band's spins are split.", "Coordinates of k are in the reciprocal axes of the conventional cell.", "The remaining notes are on the crystal's structure and ground state.", "The gap in r²SCAN+rVV10 is typically 20 to 30% too narrow, by our tests."], "values": {"r²SCAN_gap_without_the_coupling_eV": 1.83, "r²SCAN_gap_with_the_coupling_eV": 1.76, "valence_top_at": "Γ", "conduction_bottom_at": "near k = (0, 0, 0.42)", "valence_spin_splitting_meV": 0, "valence_spin_splitting_coefficient_α_eV_Å": 0, "conduction_spin_splitting_meV": 0, "conduction_spin_splitting_coefficient_α_eV_Å": 0}, "structure": {"cell": {"a": 12.452, "b": 9.945, "c": 8.943}, "sites": [["Ba", "4c", 0.0177, 0.25, 0.1129], ["Ba", "8d", 0.1826, 0.0153, 0.5748], ["Ge", "4c", 0.3981, 0.25, 0.807], ["Se", "4c", 0.0033, 0.25, 0.4778], ["Se", "4c", 0.2117, 0.25, 0.8475], ["Se", "4c", 0.2633, 0.25, 0.3154], ["Se", "8d", 0.0557, 0.5575, 0.1755]], "relaxed_in": "r²SCAN+rVV10", "starting_structure": "a calculated one from the Open Quantum Materials Database"}, "ground_state": {"method": "r²SCAN+rVV10", "program": "dft", "energy_above_hull_meV_per_atom": 3, "magnetic_order": "none"}, "notes_on_the_results": {"notes": ["Without the coupling, neither edge is a threefold level that lies clear of the other bands, so no split-off energy is given."]}, "run_times": {"this_property": ["r²SCAN single point (36 atoms, 12 k-points): 30 s on 4 vCPUs (AMD EPYC).", "r²SCAN single point (36 atoms, 36 k-points): 14 s on 16 vCPUs (AMD EPYC).", "r²SCAN single point with band energies, 3 runs (36 atoms, 12 k-points): from 13 s (bands at 7 k-points) to 51 s (bands at 47 k-points) on 16 vCPUs (AMD EPYC), summing to 83 s.", "r²SCAN+SOC single point with band energies (36 atoms, 12 k-points, with a search for the band edges over many further k-points): 97 s on 16 vCPUs (AMD EPYC).", "Together these used 54 vCPU-minutes."]}}